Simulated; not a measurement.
{"formula": "Na3VO3S", "space_group": "R3c", "property": "elastic stiffness", "method": {"name": "r²SCAN, from the stresses under strains of about 1% with the atoms relaxed, at 0 K", "program": "dft", "known_error": "In our tests of r²SCAN on semiconductors and insulators without moments, the bulk modulus was typically 6% from the measured one (167 crystals), and the shear modulus 4%, mostly too high (57)."}, "notes": ["The constants are the independent ones, in Voigt's notation, with x along a and y in the plane of a and b.", "The first three moduli are a polycrystal's, as Hill's means of Reuss's and Voigt's bounds, and they give the sound speeds and the Debye temperature. The hydrostatic bulk modulus is a single crystal's, in the limit of zero pressure. The minimum conductivity is Cahill's estimate of what vibrations alone would carry in the same solid fully disordered, at high temperature, and isn't the crystal's.", "An elastically stable crystal can still have unstable vibrations.", "The remaining notes are on the crystal's structure and ground state.", "In a chromate or an alkali metal's vanadate, the gap in r²SCAN can be too wide, as four were by 15 to 23% in our tests."], "structure": {"cell": {"a": 8.51, "c": 12.164}, "sites": [["Na", "18b", -0.0003, 0.309, 0], ["V", "6a", 0, 0, 0.2176], ["O", "18b", 0.0002, 0.1888, 0.1742], ["S", "6a", 0, 0, 0.4009]], "relaxed_in": "r²SCAN", "starting_structure": "a calculated one from the Materials Project"}, "values": {"bulk_modulus_GPa": 39.6, "shear_modulus_GPa": 18.2, "young_modulus_GPa": 47.4, "poisson_ratio": 0.3, "elastically_stable": true, "elastic_constants_GPa": {"C11": 59.7, "C12": 28.9, "C13": 28.7, "C33": 64.8, "C44": 24.3, "C14": 5.8}, "density_g_per_cm3": 2.61, "hydrostatic_bulk_modulus_GPa": 39.6, "bulk_modulus_bounds_GPa": [39.6, 39.6], "shear_modulus_bounds_GPa": [17.2, 19.3], "universal_anisotropy_index": 0.63, "bulk_over_shear_modulus": 2.17, "young_moduli_along_x_y_z_GPa": [38.8, 38.8, 46.2], "linear_compressibilities_along_x_y_z_per_TPa": [8.82, 8.82, 7.62], "longitudinal_sound_speed_km_per_s": 4.95, "transverse_sound_speed_km_per_s": 2.64, "mean_sound_speed_km_per_s": 2.95, "debye_temperature_K": 350, "minimum_lattice_thermal_conductivity_W_per_m_K": 0.9}, "ground_state": {"method": "r²SCAN", "program": "dft", "energy_above_hull_meV_per_atom": 0, "magnetic_order": "none"}, "run_times": {"this_property": ["r²SCAN relaxation in a fixed cell for the elastic constants, 5 runs (16 atoms, 80 k-points): from 9 s (2 steps) to 59 s (5 steps) on 16 vCPUs (AMD EPYC), summing to 2.2 min."]}}